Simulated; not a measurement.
{"formula": "Ba3In3Sn8", "space_group": "Immm", "property": "electric field gradients and quadrupole couplings", "method": {"name": "r²SCAN", "program": "dft", "known_error": "In our tests on 74 crystals, 83 quadrupole couplings of various elements lay typically 10% from the measured ones, and within 25% four times in five, though small ones can be far off."}, "notes": ["The gradients are for atoms at rest. Vzz is the tensor's principal value of largest size. A coupling is the size of eQVzz/h, for the isotope's tabulated quadrupole moment Q (Stone, IAEA, INDC(NDS)-0833, 2021). A site's number counts its element's sites in the structure's order.", "Spin–orbit coupling is left out, which can move the gradients at and beside In and Sn. In our tests it moved some heavy elements' by next to nothing, and Bi's in Bi₂Se₃ by over half.", "At Ba1, Ba2, Sn1 and Sn2, a coarser mesh of k-points may change the gradient by up to a quarter, or by 0.04 × 10²¹ V/m² where it is small.", "The remaining notes are on the crystal's structure and ground state.", "r²SCAN puts grey tin, the reference for Sn, about 0.1 eV per atom too far below white tin, the metal (against the real difference in Mehl et al., arXiv:2010.07168). So a metal's formation energy can be about 0.1 eV too high for each Sn atom, as our fit to measured intermetallics also finds, with a wide scatter. That changes its energy above the hull only where elemental Sn is a competing phase."], "caution": "Some of these results are doubtful; see the notes after them.", "structure": {"cell": {"a": 5.196, "b": 11.633, "c": 14.73}, "sites": [["Ba", "2a", 0, 0, 0], ["Ba", "4i", 0, 0, 0.3061], ["In", "2d", 0.5, 0, 0.5], ["In", "4h", 0, 0.1868, 0.5], ["Sn", "8l", 0, 0.2773, 0.1489], ["Sn", "8l", 0, 0.3612, 0.3467]], "relaxed_in": "r²SCAN", "starting_structure": "a calculated one from the Alexandria database"}, "values": {"sites": {"Ba1": {"Vzz_1e21_V_per_m2": 1.73, "asymmetry": 0.2, "isotope": "137Ba", "quadrupole_coupling_size_MHz": 9.86, "highest_NQR_line_MHz": 4.96}, "Ba2": {"Vzz_1e21_V_per_m2": -1.0, "asymmetry": 0.43, "isotope": "137Ba", "quadrupole_coupling_size_MHz": 5.73, "highest_NQR_line_MHz": 2.95}, "In1": {"Vzz_1e21_V_per_m2": 6.28, "asymmetry": 0.48, "Vzz_axis": "along b", "isotope": "115In", "quadrupole_coupling_size_MHz": 117, "highest_NQR_line_MHz": 19.2}, "In2": {"Vzz_1e21_V_per_m2": 6.35, "asymmetry": 0.14, "Vzz_axis": "along a", "isotope": "115In", "quadrupole_coupling_size_MHz": 118, "highest_NQR_line_MHz": 19.7}, "Sn1": {"Vzz_1e21_V_per_m2": -8.24, "asymmetry": 0.02}, "Sn2": {"Vzz_1e21_V_per_m2": 4.85, "asymmetry": 0.77}}}, "ground_state": {"method": "r²SCAN", "program": "dft", "energy_above_hull_meV_per_atom": 91, "magnetic_order": "none"}, "notes_on_the_results": {"notes": ["At In1, a coarser mesh of k-points changes the gradient by 6%.", "By Löwdin's projections, In1's p orbital along the axis of Vzz holds 0.51 electrons, and the two across it 0.61 each on average; In2's p orbital along the axis of Vzz holds 0.55 electrons, and the two across it 0.62 each on average. These counts move charge from anions to cations, so they compare only between sites with like neighbours, and to about 0.03 electron. In our tests an imbalance of under 0.2 electron followed the gradient poorly."]}, "run_times": {"this_property": ["r²SCAN single point with electric field gradients, 2 runs (14 atoms): 11 s (288 k-points) and 17 s (432 k-points) on 16 vCPUs (AMD EPYC).", "r²SCAN single point (14 atoms, 288 k-points): 24 s on 16 vCPUs (AMD EPYC).", "Together these used 14 vCPU-minutes."]}}